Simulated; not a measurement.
{"formula": "LiBaP", "space_group": "P-6m2", "property": "effective masses", "method": {"name": "r²SCAN+rVV10 without spin–orbit coupling or phonons, as the bare bands' conductivity masses, averaged over each edge's carriers at 300 K", "program": "The DFT code and BoltzTraP2 26.3.1", "known_error": "In our tests against HSE06 with spin–orbit coupling, r²SCAN's mean masses were 8% off for the electrons of 12 semiconductors and 13% off for the holes of nine, which were mostly too light."}, "notes": ["A carrier's mass is the harmonic mean over directions.", "The distance to the next band is the least at one k-point, among the states within 0.1 eV of the edge.", "The remaining notes are on the crystal's structure and ground state.", "A real form can lie above another if it is made at high pressure or temperature. DFT can also misrank two forms, as r²SCAN puts rutile above anatase, and hcp Co above bcc."], "caution": "The crystal's structure or ground state is in some doubt; see the notes after the results.", "structure": {"cell": {"a": 4.399, "c": 4.492}, "sites": [["Li", "1a", 0, 0, 0], ["Ba", "1d", "1/3", "2/3", 0.5], ["P", "1e", "2/3", "1/3", 0]], "relaxed_in": "r²SCAN+rVV10", "starting_structure": "a calculated one from the Materials Project"}, "values": {"electron_mass_mₑ": 0.26, "electron_masses_by_direction_mₑ": {"in the ab plane": 0.65, "along c": 0.12}, "electron_density_of_states_mass_mₑ": 0.35, "effective_density_of_conduction_states_at_300_K_per_cm3": 5.2e+18, "conduction_bottom_at": "Γ", "distance_to_the_next_conduction_band_eV": 1.9, "hole_mass_mₑ": 0.32, "hole_masses_by_direction_mₑ": {"in the ab plane": 1.4, "along c": 0.12}, "hole_density_of_states_mass_mₑ": 0.59, "effective_density_of_valence_states_at_300_K_per_cm3": 1.1e+19, "valence_top_at": "Γ", "distance_to_the_next_valence_band_eV": 0.42}, "ground_state": {"method": "r²SCAN+rVV10", "program": "dft", "energy_above_hull_meV_per_atom": 38, "magnetic_order": "none"}, "notes_on_the_results": {"notes": ["The remaining notes are on the crystal's structure and ground state.", "The crystal lies 38 meV per atom above another structure of this formula, one from the Materials Project in space group P6_3/mmc.", "At its size, the gap in r²SCAN+rVV10 is typically 20 to 40% too narrow, by our tests, and can be under half the real one."]}, "run_times": {"this_property": ["r²SCAN+rVV10 single point with band energies, 6 runs (3 atoms, 135 k-points): from 6 s (bands at 70 k-points) to 10 s (bands at 320 k-points) on 4 vCPUs (AMD EPYC), summing to 47 s.", "BoltzTraP2, band interpolation and Boltzmann transport (3 atoms, 3 bands, 459 irreducible k-points): 50 s on 4 vCPUs (AMD EPYC).", "Together these used 6.5 vCPU-minutes."]}}